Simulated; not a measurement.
{"formula": "RbCaInCl4", "space_group": "I4mm", "property": "electric field gradients and quadrupole couplings", "method": {"name": "r²SCAN+rVV10", "program": "dft", "known_error": "In our tests on 74 crystals, 83 quadrupole couplings of various elements lay typically 10% from the measured ones, and within 25% four times in five, though small ones can be far off."}, "notes": ["The gradients are for atoms at rest. Vzz is the tensor's principal value of largest size. A coupling is the size of eQVzz/h, for the isotope's tabulated quadrupole moment Q (Stone, IAEA, INDC(NDS)-0833, 2021). A site's number counts its element's sites in the structure's order.", "Spin–orbit coupling is left out, which can move the gradients at and beside In. In our tests it moved some heavy elements' by next to nothing, and Bi's in Bi₂Se₃ by over half.", "The remaining notes are on the crystal's structure and ground state.", "The gap of a halide in r²SCAN+rVV10 is typically 25 to 35% too narrow, by our tests."], "values": {"sites": {"Rb": {"Vzz_1e21_V_per_m2": -3.1, "asymmetry": 0.0, "isotope": "87Rb", "quadrupole_coupling_size_MHz": 10.0, "highest_NQR_line_MHz": 5.01}, "Ca": {"Vzz_1e21_V_per_m2": 0.59, "asymmetry": 0.0, "isotope": "43Ca", "quadrupole_coupling_size_MHz": 0.579, "highest_NQR_line_MHz": 0.124}, "In": {"Vzz_1e21_V_per_m2": -8.68, "asymmetry": 0.0, "isotope": "115In", "quadrupole_coupling_size_MHz": 162, "highest_NQR_line_MHz": 27.0}, "Cl1": {"Vzz_1e21_V_per_m2": -0.25, "asymmetry": 0.0, "Vzz_axis": "along c (towards a neighbouring Ca)", "isotope": "35Cl", "quadrupole_coupling_size_MHz": 0.501, "highest_NQR_line_MHz": 0.25}, "Cl2": {"Vzz_1e21_V_per_m2": 4.82, "asymmetry": 0.0, "Vzz_axis": "along c (along its bonds to Ca and In)", "isotope": "35Cl", "quadrupole_coupling_size_MHz": 9.53, "highest_NQR_line_MHz": 4.76}, "Cl3": {"Vzz_1e21_V_per_m2": 2.3, "asymmetry": 0.23, "Vzz_axis": "at right angles to c (towards a neighbouring Ca)", "isotope": "35Cl", "quadrupole_coupling_size_MHz": 4.54, "highest_NQR_line_MHz": 2.29}}}, "structure": {"cell": {"a": 5.272, "c": 16.075}, "sites": [["Rb", "2a", 0, 0, 0], ["Ca", "2a", 0, 0, 0.3604], ["In", "2a", 0, 0, 0.71], ["Cl", "2a", 0, 0, 0.1946], ["Cl", "2a", 0, 0, 0.535], ["Cl", "4b", 0, 0.5, 0.3687]], "relaxed_in": "r²SCAN+rVV10", "starting_structure": "a calculated one from the Alexandria database"}, "ground_state": {"method": "r²SCAN+rVV10", "program": "dft", "energy_above_hull_meV_per_atom": 71, "magnetic_order": "none"}, "notes_on_the_results": {"notes": ["By Löwdin's projections, Cl1's p orbital along the axis of Vzz holds 1.87 electrons, and the two across it 1.87 each on average; Cl2's p orbital along the axis of Vzz holds 1.77 electrons, and the two across it 1.91 each on average; Cl3's p orbital along the axis of Vzz holds 1.82 electrons, and the two across it 1.88 each on average. These counts move charge from anions to cations, so they compare only between sites with like neighbours, and to about 0.03 electron. In our tests an imbalance of under 0.2 electron followed the gradient poorly."]}, "run_times": {"this_property": ["r²SCAN+rVV10 single point with electric field gradients (7 atoms, 200 k-points): 23 s on 4 vCPUs (Intel Xeon).", "r²SCAN+rVV10 single point (7 atoms, 200 k-points): 30 s on 4 vCPUs (Intel Xeon).", "Together these used 3.5 vCPU-minutes."]}}